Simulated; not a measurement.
{"series": "Monolayers of SnS's type, with Ge and Se above, Sn and X below", "what_changes": "the element X", "about": "These values are gathered from the members' own records, and the series may have further members that aren't given here. A pair of members is compared in the methods that have both. The methods disagree on it if two put it in opposite orders, each by more than any stated margin, and it's otherwise too close to tell if one is within that margin. Signs are counted likewise. A percentage is null where the mean size is within the margin. Agreement between methods doesn't show that they're right.", "quantities": [{"quantity": "the size of the polarisation along x, in pC/m", "methods_and_checks": ["Plane-wave PAW DFT in VASP, for free-standing layers with static nuclei, each in its method's own structure. Any values in HSE06 or the RPA are instead single points on the r²SCAN+rVV10 structures. Each layer's type of structure is assumed, and it may never have been made in that form. The layer has two puckered planes, in a rectangular cell of 4 atoms. Its polar shift is the metals' along x (armchair), against the chalcogens that they face across the layer. The barrier is the top of the path over the polar form, with that form's lattice held. A free lattice could instead turn its polar axis by way of the form with the shift along the diagonal, which lies far lower. Polarisations, energies and gaps weren't checked against measurements. r²SCAN+rVV10's polar displacements are 21% off those measured in bulk crystals."], "members": [{"member": "SnGeSSe (Ge and Se above, Sn and S below)", "note": "In PBEsol and LDA its energies are single points with 20×20 k-points, which is finer than in most cases.", "r²SCAN+rVV10": 422.0, "r²SCAN": 452.0, "PBEsol": 235.0, "LDA": 230.0, "HSE06": 419.0}, {"member": "SnGeSeTe (Ge and Se above, Sn and Te below)", "note": "In r²SCAN+rVV10, r²SCAN, PBEsol and LDA another form lies lower. Its own record lists a doubt.", "r²SCAN+rVV10": 394.0, "r²SCAN": 424.0, "PBEsol": 304.0, "LDA": 309.0, "HSE06": 389.0}, {"member": "SnGeSe₂ (Ge and Se above, Sn and Se below)", "note": "In LDA its energies are single points with 20×20 k-points, which is finer than in most cases.", "r²SCAN+rVV10": 410.0, "r²SCAN": 441.0, "PBEsol": 252.0, "LDA": 251.0, "HSE06": 406.0}], "agreement": {"margin": 2.0, "all methods": {"on_each_member's_sign": {"agree": 3, "disagree": 0}, "on_each_pair's_order": {"agree": 0, "disagree": 3}}, "r²SCAN against r²SCAN+rVV10": {"on_each_member's_sign": {"agree": 3, "disagree": 0}, "on_each_pair's_order": {"agree": 3, "disagree": 0}, "mean_difference": 30.3, "mean_absolute_difference_as_percent_of_the_mean_size": 7.4, "mean_absolute_difference_in_changes_between_members_as_percent_of_their_mean_size": 3.6}, "PBEsol against r²SCAN+rVV10": {"on_each_member's_sign": {"agree": 3, "disagree": 0}, "on_each_pair's_order": {"agree": 0, "disagree": 3}, "mean_difference": -145.0, "mean_absolute_difference_as_percent_of_the_mean_size": 35.5, "mean_absolute_difference_in_changes_between_members_as_percent_of_their_mean_size": 346.4}, "LDA against r²SCAN+rVV10": {"on_each_member's_sign": {"agree": 3, "disagree": 0}, "on_each_pair's_order": {"agree": 0, "disagree": 3}, "mean_difference": -145.0, "mean_absolute_difference_as_percent_of_the_mean_size": 35.6, "mean_absolute_difference_in_changes_between_members_as_percent_of_their_mean_size": 382.1}, "HSE06 against r²SCAN+rVV10": {"on_each_member's_sign": {"agree": 3, "disagree": 0}, "on_each_pair's_order": {"agree": 3, "disagree": 0}, "mean_difference": -4.0, "mean_absolute_difference_as_percent_of_the_mean_size": 1.0, "mean_absolute_difference_in_changes_between_members_as_percent_of_their_mean_size": 7.1}}}, {"quantity": "the barrier to uniform reversal with the lattice held, in meV per cell", "methods_and_checks": ["Plane-wave PAW DFT in VASP, for free-standing layers with static nuclei, each in its method's own structure. Any values in HSE06 or the RPA are instead single points on the r²SCAN+rVV10 structures. Each layer's type of structure is assumed, and it may never have been made in that form. The layer has two puckered planes, in a rectangular cell of 4 atoms. Its polar shift is the metals' along x (armchair), against the chalcogens that they face across the layer. The barrier is the top of the path over the polar form, with that form's lattice held. A free lattice could instead turn its polar axis by way of the form with the shift along the diagonal, which lies far lower. Polarisations, energies and gaps weren't checked against measurements. r²SCAN+rVV10's polar displacements are 21% off those measured in bulk crystals."], "members": [{"member": "SnGeSSe (Ge and Se above, Sn and S below)", "note": "In PBEsol and LDA its energies are single points with 20×20 k-points, which is finer than in most cases.", "r²SCAN+rVV10": 253.68, "r²SCAN": 356.66, "PBEsol": 15.88, "LDA": 12.75, "HSE06": 237.52}, {"member": "SnGeSeTe (Ge and Se above, Sn and Te below)", "note": "In r²SCAN+rVV10, r²SCAN, PBEsol and LDA another form lies lower. Its own record lists a doubt.", "r²SCAN+rVV10": 340.57, "r²SCAN": 477.91, "PBEsol": 120.11, "LDA": 106.64, "HSE06": 345.97}, {"member": "SnGeSe₂ (Ge and Se above, Sn and Se below)", "note": "In LDA its energies are single points with 20×20 k-points, which is finer than in most cases.", "r²SCAN+rVV10": 288.33, "r²SCAN": 404.32, "PBEsol": 33.97, "LDA": 29.14, "HSE06": 275.4}], "agreement": {"margin": 0.5, "all methods": {"on_each_member's_sign": {"agree": 3, "disagree": 0}, "on_each_pair's_order": {"agree": 3, "disagree": 0}}, "r²SCAN against r²SCAN+rVV10": {"on_each_member's_sign": {"agree": 3, "disagree": 0}, "on_each_pair's_order": {"agree": 3, "disagree": 0}, "mean_difference": 119.0, "mean_absolute_difference_as_percent_of_the_mean_size": 40.4, "mean_absolute_difference_in_changes_between_members_as_percent_of_their_mean_size": 39.5}, "PBEsol against r²SCAN+rVV10": {"on_each_member's_sign": {"agree": 3, "disagree": 0}, "on_each_pair's_order": {"agree": 3, "disagree": 0}, "mean_difference": -238.0, "mean_absolute_difference_as_percent_of_the_mean_size": 80.7, "mean_absolute_difference_in_changes_between_members_as_percent_of_their_mean_size": 39.0}, "LDA against r²SCAN+rVV10": {"on_each_member's_sign": {"agree": 3, "disagree": 0}, "on_each_pair's_order": {"agree": 3, "disagree": 0}, "mean_difference": -245.0, "mean_absolute_difference_as_percent_of_the_mean_size": 83.2, "mean_absolute_difference_in_changes_between_members_as_percent_of_their_mean_size": 29.1}, "HSE06 against r²SCAN+rVV10": {"on_each_member's_sign": {"agree": 3, "disagree": 0}, "on_each_pair's_order": {"agree": 3, "disagree": 0}, "mean_difference": -7.9, "mean_absolute_difference_as_percent_of_the_mean_size": 3.9, "mean_absolute_difference_in_changes_between_members_as_percent_of_their_mean_size": 24.8}}}, {"quantity": "the energy with no polar shift over the polar form's, on that form's lattice, in meV per cell", "methods_and_checks": ["Plane-wave PAW DFT in VASP, for free-standing layers with static nuclei, each in its method's own structure. Any values in HSE06 or the RPA are instead single points on the r²SCAN+rVV10 structures. Each layer's type of structure is assumed, and it may never have been made in that form. The layer has two puckered planes, in a rectangular cell of 4 atoms. Its polar shift is the metals' along x (armchair), against the chalcogens that they face across the layer. The barrier is the top of the path over the polar form, with that form's lattice held. A free lattice could instead turn its polar axis by way of the form with the shift along the diagonal, which lies far lower. Polarisations, energies and gaps weren't checked against measurements. r²SCAN+rVV10's polar displacements are 21% off those measured in bulk crystals."], "members": [{"member": "SnGeSSe (Ge and Se above, Sn and S below)", "note": "In PBEsol and LDA its energies are single points with 20×20 k-points, which is finer than in most cases.", "r²SCAN+rVV10": 312.35, "r²SCAN": 465.92, "PBEsol": 21.25, "LDA": 17.34, "HSE06": 291.77}, {"member": "SnGeSeTe (Ge and Se above, Sn and Te below)", "note": "In r²SCAN+rVV10, r²SCAN, PBEsol and LDA another form lies lower. Its own record lists a doubt.", "r²SCAN+rVV10": 441.7, "r²SCAN": 591.86, "PBEsol": 183.54, "LDA": 166.05, "HSE06": 437.54}, {"member": "SnGeSe₂ (Ge and Se above, Sn and Se below)", "note": "In LDA its energies are single points with 20×20 k-points, which is finer than in most cases.", "r²SCAN+rVV10": 332.49, "r²SCAN": 483.58, "PBEsol": 53.96, "LDA": 46.13, "HSE06": 312.97}], "agreement": {"margin": 0.5, "all methods": {"on_each_member's_sign": {"agree": 3, "disagree": 0}, "on_each_pair's_order": {"agree": 3, "disagree": 0}}, "r²SCAN against r²SCAN+rVV10": {"on_each_member's_sign": {"agree": 3, "disagree": 0}, "on_each_pair's_order": {"agree": 3, "disagree": 0}, "mean_difference": 152.0, "mean_absolute_difference_as_percent_of_the_mean_size": 41.9, "mean_absolute_difference_in_changes_between_members_as_percent_of_their_mean_size": 2.6}, "PBEsol against r²SCAN+rVV10": {"on_each_member's_sign": {"agree": 3, "disagree": 0}, "on_each_pair's_order": {"agree": 3, "disagree": 0}, "mean_difference": -276.0, "mean_absolute_difference_as_percent_of_the_mean_size": 76.2, "mean_absolute_difference_in_changes_between_members_as_percent_of_their_mean_size": 25.5}, "LDA against r²SCAN+rVV10": {"on_each_member's_sign": {"agree": 3, "disagree": 0}, "on_each_pair's_order": {"agree": 3, "disagree": 0}, "mean_difference": -286.0, "mean_absolute_difference_as_percent_of_the_mean_size": 78.9, "mean_absolute_difference_in_changes_between_members_as_percent_of_their_mean_size": 15.0}, "HSE06 against r²SCAN+rVV10": {"on_each_member's_sign": {"agree": 3, "disagree": 0}, "on_each_pair's_order": {"agree": 3, "disagree": 0}, "mean_difference": -14.8, "mean_absolute_difference_as_percent_of_the_mean_size": 4.1, "mean_absolute_difference_in_changes_between_members_as_percent_of_their_mean_size": 12.7}}}, {"quantity": "the polar shift along x, in Å", "methods_and_checks": ["Plane-wave PAW DFT in VASP, for free-standing layers with static nuclei, each in its method's own structure. Any values in HSE06 or the RPA are instead single points on the r²SCAN+rVV10 structures. Each layer's type of structure is assumed, and it may never have been made in that form. The layer has two puckered planes, in a rectangular cell of 4 atoms. Its polar shift is the metals' along x (armchair), against the chalcogens that they face across the layer. The barrier is the top of the path over the polar form, with that form's lattice held. A free lattice could instead turn its polar axis by way of the form with the shift along the diagonal, which lies far lower. Polarisations, energies and gaps weren't checked against measurements. r²SCAN+rVV10's polar displacements are 21% off those measured in bulk crystals."], "members": [{"member": "SnGeSSe (Ge and Se above, Sn and S below)", "note": "In PBEsol and LDA its energies are single points with 20×20 k-points, which is finer than in most cases.", "r²SCAN+rVV10": 0.508, "r²SCAN": 0.585, "PBEsol": 0.227, "LDA": 0.211}, {"member": "SnGeSeTe (Ge and Se above, Sn and Te below)", "note": "In r²SCAN+rVV10, r²SCAN, PBEsol and LDA another form lies lower. Its own record lists a doubt.", "r²SCAN+rVV10": 0.508, "r²SCAN": 0.59, "PBEsol": 0.358, "LDA": 0.344}, {"member": "SnGeSe₂ (Ge and Se above, Sn and Se below)", "note": "In LDA its energies are single points with 20×20 k-points, which is finer than in most cases.", "r²SCAN+rVV10": 0.499, "r²SCAN": 0.578, "PBEsol": 0.259, "LDA": 0.245}], "agreement": {"margin": 0.01, "all methods": {"on_each_member's_sign": {"agree": 3, "disagree": 0}, "on_each_pair's_order": {"agree": 0, "disagree": 0, "too_close_to_tell": 3}}, "r²SCAN against r²SCAN+rVV10": {"on_each_member's_sign": {"agree": 3, "disagree": 0}, "on_each_pair's_order": {"agree": 0, "disagree": 0, "too_close_to_tell": 3}, "mean_difference": 0.0793, "mean_absolute_difference_as_percent_of_the_mean_size": 15.7, "mean_absolute_difference_in_changes_between_members_as_percent_of_their_mean_size": null}, "PBEsol against r²SCAN+rVV10": {"on_each_member's_sign": {"agree": 3, "disagree": 0}, "on_each_pair's_order": {"agree": 0, "disagree": 0, "too_close_to_tell": 3}, "mean_difference": -0.224, "mean_absolute_difference_as_percent_of_the_mean_size": 44.3, "mean_absolute_difference_in_changes_between_members_as_percent_of_their_mean_size": null}, "LDA against r²SCAN+rVV10": {"on_each_member's_sign": {"agree": 3, "disagree": 0}, "on_each_pair's_order": {"agree": 0, "disagree": 0, "too_close_to_tell": 3}, "mean_difference": -0.238, "mean_absolute_difference_as_percent_of_the_mean_size": 47.2, "mean_absolute_difference_in_changes_between_members_as_percent_of_their_mean_size": null}}}, {"quantity": "the gap, in eV", "methods_and_checks": ["Plane-wave PAW DFT in VASP, for free-standing layers with static nuclei, each in its method's own structure. Any values in HSE06 or the RPA are instead single points on the r²SCAN+rVV10 structures. Each layer's type of structure is assumed, and it may never have been made in that form. The layer has two puckered planes, in a rectangular cell of 4 atoms. Its polar shift is the metals' along x (armchair), against the chalcogens that they face across the layer. The barrier is the top of the path over the polar form, with that form's lattice held. A free lattice could instead turn its polar axis by way of the form with the shift along the diagonal, which lies far lower. Polarisations, energies and gaps weren't checked against measurements. r²SCAN+rVV10's polar displacements are 21% off those measured in bulk crystals."], "members": [{"member": "SnGeSSe (Ge and Se above, Sn and S below)", "note": "In PBEsol and LDA its energies are single points with 20×20 k-points, which is finer than in most cases.", "r²SCAN+rVV10": 1.561, "r²SCAN": 1.706, "PBEsol": 0.989, "PBEsol with spin–orbit coupling": 0.914, "LDA": 0.939, "HSE06": 1.852}, {"member": "SnGeSeTe (Ge and Se above, Sn and Te below)", "note": "In r²SCAN+rVV10, r²SCAN, PBEsol and LDA another form lies lower. Its own record lists a doubt.", "r²SCAN+rVV10": 0.99, "r²SCAN": 1.118, "PBEsol": 0.701, "PBEsol with spin–orbit coupling": 0.62, "LDA": 0.666, "HSE06": 1.158}, {"member": "SnGeSe₂ (Ge and Se above, Sn and Se below)", "note": "In LDA its energies are single points with 20×20 k-points, which is finer than in most cases.", "r²SCAN+rVV10": 1.341, "r²SCAN": 1.454, "PBEsol": 0.813, "PBEsol with spin–orbit coupling": 0.773, "LDA": 0.766, "HSE06": 1.586}], "agreement": {"margin": 0.02, "all methods": {"on_each_member's_sign": {"agree": 3, "disagree": 0}, "on_each_pair's_order": {"agree": 3, "disagree": 0}}, "r²SCAN against r²SCAN+rVV10": {"on_each_member's_sign": {"agree": 3, "disagree": 0}, "on_each_pair's_order": {"agree": 3, "disagree": 0}, "mean_difference": 0.129, "mean_absolute_difference_as_percent_of_the_mean_size": 9.9, "mean_absolute_difference_in_changes_between_members_as_percent_of_their_mean_size": 5.6}, "PBEsol against r²SCAN+rVV10": {"on_each_member's_sign": {"agree": 3, "disagree": 0}, "on_each_pair's_order": {"agree": 3, "disagree": 0}, "mean_difference": -0.463, "mean_absolute_difference_as_percent_of_the_mean_size": 35.7, "mean_absolute_difference_in_changes_between_members_as_percent_of_their_mean_size": 49.6}, "PBEsol with spin–orbit coupling against r²SCAN+rVV10": {"on_each_member's_sign": {"agree": 3, "disagree": 0}, "on_each_pair's_order": {"agree": 3, "disagree": 0}, "mean_difference": -0.528, "mean_absolute_difference_as_percent_of_the_mean_size": 40.7, "mean_absolute_difference_in_changes_between_members_as_percent_of_their_mean_size": 48.5}, "LDA against r²SCAN+rVV10": {"on_each_member's_sign": {"agree": 3, "disagree": 0}, "on_each_pair's_order": {"agree": 3, "disagree": 0}, "mean_difference": -0.507, "mean_absolute_difference_as_percent_of_the_mean_size": 39.1, "mean_absolute_difference_in_changes_between_members_as_percent_of_their_mean_size": 52.2}, "HSE06 against r²SCAN+rVV10": {"on_each_member's_sign": {"agree": 3, "disagree": 0}, "on_each_pair's_order": {"agree": 3, "disagree": 0}, "mean_difference": 0.235, "mean_absolute_difference_as_percent_of_the_mean_size": 18.1, "mean_absolute_difference_in_changes_between_members_as_percent_of_their_mean_size": 21.5}}}]}